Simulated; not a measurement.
{"formula": "LiMn2O4", "space_group": "C2/m", "property": "magnetic ordering temperature, exchange couplings and magnons", "method": {"name": "r²SCAN+U (U = 1.7 eV on Mn) fit to collinear orders' energies, with a classical Monte Carlo", "program": "The DFT code and UppASD 6.0.2", "known_error": "On oxides and fluorides with a U it was mostly too low, and came within a quarter of the measured ordering temperature for 7 of 9 in our first test but only 1 of 11 in a second, where it gave 0.1 to 2 times the measured one, and it was far too high for a ferromagnetic iodide."}, "notes": ["These values belong to the calculated collinear order, which may well not be the real one, and another order would have others.", "The couplings are from the energies of collinear orders, with the relaxed crystal held. 25 runs were made, in cells of up to 28 atoms. The k-meshes have 64 to 125 points.", "The model leaves out anisotropy, which can hold a collinear order against a small gain.", "The Curie–Weiss temperature is much rougher than an ordering temperature, and can have the wrong sign where couplings compete.", "A coupling's neighbours are the number of such pairs that an atom of its first site has, on average.", "With a U the couplings and magnons may still be too strong. Classical spins order too low, which can hide that in the temperature.", "An element's sites are numbered as they come in the structure.", "The remaining notes are on the crystal's structure and ground state.", "In our tests on oxides, the gap in r²SCAN with a U missed measured ones by 0.5 eV on average, and was about as often too wide as too narrow.", "r²SCAN+U can choose the wrong magnetic order, or give one to a crystal that really has none.", "With a U, an order of the d orbitals can distort a crystal far more than it really does."], "caution": "Some of these results are doubtful; see the notes after them.", "values": {"curie_temperature_K": null, "mean_field_temperature_K": null, "curie_weiss_temperature_K": 2.2, "model_keeps_the_order": false, "magnon_bandwidth_meV": null, "mean_spins_with_what_they_induce_μB": {"Mn3": 3.0, "Mn2": 4.0, "Mn1": 4.0}, "chief_couplings": [{"pair": "Mn3–Mn3", "distance_Å": 2.84, "neighbours": 2, "spins": "parallel", "J_meV": 0.9}, {"pair": "Mn3–Mn3", "distance_Å": 5.18, "neighbours": 2, "spins": "parallel", "J_meV": 1.2}, {"pair": "Mn3–Mn3", "distance_Å": 5.21, "neighbours": 2, "spins": "parallel", "J_meV": 0.9}, {"pair": "Mn3–Mn3", "distance_Å": 5.68, "neighbours": 2, "spins": "parallel", "J_meV": -2.0}, {"pair": "Mn3–Mn3", "distance_Å": 5.73, "neighbours": 2, "spins": "parallel", "J_meV": 0.7}, {"pair": "Mn2–Mn1", "distance_Å": 2.86, "neighbours": 2, "spins": "opposed", "J_meV": -22.0}, {"pair": "Mn2–Mn1", "distance_Å": 5.18, "neighbours": 4, "spins": "opposed", "J_meV": -0.18}, {"pair": "Mn3–Mn1", "distance_Å": 2.95, "neighbours": 2, "spins": "opposed", "J_meV": 6.2}, {"pair": "Mn3–Mn1", "distance_Å": 4.99, "neighbours": 2, "spins": "opposed", "J_meV": 0.6}, {"pair": "Mn3–Mn2", "distance_Å": 2.97, "neighbours": 2, "spins": "parallel", "J_meV": 7.1}, {"pair": "Mn3–Mn2", "distance_Å": 4.99, "neighbours": 2, "spins": "parallel", "J_meV": 0.6}, {"pair": "Mn2–Mn2", "distance_Å": 5.68, "neighbours": 2, "spins": "parallel", "J_meV": 2.5}, {"pair": "Mn2–Mn2", "distance_Å": 5.73, "neighbours": 2, "spins": "parallel", "J_meV": -2.4}]}, "measured": ["Measured on LiMn2O4 (Fd-3m): Curie-Weiss temperature -164 K.", "Measured on LiMn2O4 (spinel, Fd-3m): Curie-Weiss temperature -276 K (polycrystal, Curie-Weiss fit above 230 K; likely oxygen-rich, Mn valence about +3.75, SQUID dc susceptibility)."], "structure": {"cell": {"a": 10.359, "b": 5.682, "c": 5.727, "beta": 123.2}, "sites": [["Li", "4i", 0.3878, 0, 0.6369], ["Mn", "2a", 0, 0, 0], ["Mn", "2c", 0, 0, 0.5], ["Mn", "4e", 0.25, 0.25, 0], ["O", "4i", 0.2518, 0, 0.2223], ["O", "4i", 0.2529, 0, 0.7818], ["O", "8j", 0.0271, 0.2264, 0.7763]], "relaxed_in": "r²SCAN+U (U = 1.7 eV on Mn)", "starting_structure": "a measured one from the Crystallography Open Database"}, "ground_state": {"method": "r²SCAN+U", "program": "dft", "energy_above_hull_meV_per_atom": 3, "magnetic_order": "ferrimagnetic"}, "notes_on_the_results": {"notes": ["They are fitted to E = −Σ J e·e over pairs of unit vectors, so a positive J favours parallel spins. There are 16 couplings, out to 5.7 Å, which take in those of longer bonds. Of the couplings, 3 are too small to tell from none, and taken as none. The fit misses the energies by 0.09 meV per spin, where those energies span 38 meV per spin.", "All of one atom's couplings add up to: Mn3 +5.06, Mn2 +75.7, Mn1 +17.4 meV. In such a sum each counts as positive where it favours this order. In the model, parallel spins lie 8.7 meV per spin above this order, with the structure held.", "Cooled in UppASD, the model ends in a spiral or canted state, 1.9 meV per spin below this order. That gain is 12.6% of the cooled state's energy. In that state the Mn3–Mn1 pairs at 2.95 Å that are opposed in this order have a mean cosine of +0.10, and the Mn3–Mn2 pairs at 2.97 Å that are parallel in this order have a mean cosine of +0.37.", "In a classical Monte Carlo (UppASD) the cooled state orders at 48 K, against 174 K in mean field. Since that state isn't the collinear order that was calculated, neither of its temperatures is given as a value. In a ferrimagnet the Curie–Weiss temperature describes only the susceptibility far above the transition, and says little about the transition itself.", "With the same couplings, quantum spins that all had one S would have mean-field and Curie–Weiss temperatures (S + 1)/S times as large as these classical ones. But the model's moments differ in size, and if the real spins do too, no such factor holds.", "The remaining notes are on the crystal's structure and ground state.", "The crystal's structure is within 0.1 Å of space group Imma.", "The crystal's relaxation began in space group Fd-3m with 14 atoms in the primitive cell, and didn't keep that symmetry."]}, "run_times": {"this_property": ["r²SCAN+U single point, 4 runs (14 atoms, 5×5×5 k-mesh, spin-polarised): 24 to 28 s each on 4 vCPUs (AMD EPYC), summing to 1.7 min.", "r²SCAN+U single point, 21 runs (spin-polarised): from 11 s (14 atoms, 5×5×5 k-mesh) to 40 s (28 atoms, 75 k-points) on 16 vCPUs (AMD EPYC), summing to 7.8 min.", "UppASD, classical Heisenberg Monte Carlo temperature scan with the model's ground state (4 spins and 34 couplings per cell, supercells of some thousands of spins): 20 s on 16 vCPUs (Intel Xeon).", "Together these used 2.3 vCPU-hours."]}}